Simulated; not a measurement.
{"formula": "Rb2Cu(CO3)2", "space_group": "C2/m", "property": "altermagnetism and spin splitting", "method": {"name": "r²SCAN+U (U = 3 eV on Cu)", "program": "dft", "known_error": "Its classing of a given order agreed with a second analysis for all 137 antiferromagnets in our tests, so it is as sure as the calculated order and structure."}, "notes": ["The remaining notes are on the crystal's structure and ground state.", "In our tests on ten oxides and oxychlorides of divalent Cu, the gap in r²SCAN with a U missed measured ones by 0.4 eV on average, and was from 1.0 too narrow to 0.4 too wide.", "r²SCAN+U can choose the wrong magnetic order, or give one to a crystal that really has none."], "caution": "The crystal's structure or ground state is in some doubt; see the notes after the results.", "structure": {"cell": {"a": 11.786, "b": 4.919, "c": 6.527, "beta": 117}, "sites": [["Rb", "4i", 0.1893, 0, 0.6894], ["Cu", "2a", 0, 0, 0], ["C", "4i", 0.4943, 0, 0.2097], ["O", "4i", 0.3783, 0, 0.1583], ["O", "8j", 0.0594, 0.2747, 0.2407]], "relaxed_in": "r²SCAN+U (U = 3 eV on Cu)", "starting_structure": "a calculated one from the Alexandria database"}, "values": {"is_altermagnet": false, "largest_spin_moment_within_a_sphere_μB": 0.66}, "ground_state": {"method": "r²SCAN+U", "program": "dft", "energy_above_hull_meV_per_atom": 12, "magnetic_order": "antiferromagnetic"}, "notes_on_the_results": {"notes": ["In the calculated order, spins are opposed in all of the Cu–Cu pairs at 4.92 Å and in half at 6.39 Å. The real crystal's pattern can be another.", "It isn't an altermagnet, since a translation takes one spin's atoms to the other's, which makes the two spins' bands the same at every k-point. None of the orders that were searched is one.", "The remaining notes are on the crystal's structure and ground state.", "The crystal lies 12 meV per atom above another structure of this formula, one built by analogy with a form of K₂CuC₂O₆, in space group Fdd2."]}}